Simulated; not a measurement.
{"material": "amorphous Si₀.₉Mg₀.₁O₁.₉ on GaSb", "family": "amorphous insulators on silicon, germanium and other cubic channels", "design": {"channel": "GaSb", "host": "Si", "guest": "Mg", "share": 0.1, "nitrogen": 0}, "what": "one periodic stack of amorphous Si₀.₉Mg₀.₁O₁.₉ and GaSb(001), with two interfaces", "formula": "Ga48Mg6O126Sb40Si54", "method": "A stack is periodic, with two abrupt interfaces on GaSb(001), and has no native oxide, interlayer, hydrogen or fixed charge. Both of the channel's faces end in Ga. The insulator has just enough extra anions to take the electrons of the faces' cut bonds. The insulator was melted and quenched between the faces by the learned potential PET-MAD, with every mass set to 25 u, under restraints that keep the channel whole, its back bonds free of anions, the anions apart and the film unpolarised. Then r²SCAN relaxed it for up to about eight steps at one k-point, with the channel's inner planes held, and lined up the two sides by the potentials at their atoms. The insulator's edges are medians over 6 cells of the glass alone, which PET-MAD quenched and r²SCAN relaxed. They are from PBE0 with 1/ε∞ of exact exchange, in one snapshot of PET-MAD's zero-point and 300 K vibrations. The channel's edges are HSE06's at r²SCAN's lattice, with the valence edge raised as spin–orbit coupling raises r²SCAN's. The code is our DFT code, but for the channel's lattice and spin–orbit shift and the glass's ε∞, which are VASP's.", "check_against_measurements": {"summary": "This method failed its check, against internal photoemission from one group on 12 channels and photoemission from seven groups on silicon. Between channels, a change in the insulator's conduction edge over the channel's valence edge was 0.68 eV off (root mean square), where 0.5 was allowed and predicting no change gives 0.70. A change of insulator was 0.69 eV off for electrons, against 0.64, and 0.87 for holes, against 0.92. Without silica, both were about twice as far off as predicting no change. Against internal photoemission, the conduction edges of insulators other than silica lay 0.5 eV too low on silicon, on average, and 0.5 eV too high on germanium. Barriers for holes were 0.7 eV too high on average, and Al₂O₃'s and HfO₂'s on silicon 0.9 to 2.3 eV too high. Nine of the alloy channels weren't compared, SiGe among them. The channel's gap, which the barrier for electrons subtracts, is unchecked, as are the density, the permittivity and the bonds.", "properties": {}}, "caveats": ["The potential feels no long-range field, and it sets where the ions near the interface end up, and so the interface's dipole. Melting eight pairs again in r²SCAN moved their mean barriers by up to 0.7 eV, and the standard errors leave that out.", "A stack has a gap if r²SCAN gives it over 0.3 eV at its one k-point. The others are averaged in, and the mean is unsound if they are the majority.", "By our own rule, a cell is partly crystallised if its cations' strongest Bragg peak is over half a perfect crystal's. Glassy ones have 0.15 to 0.4 of it, and some lie between.", "The hybrid's gaps of these glasses can miss those of real films by about 2 eV either way. Silica's is 9.9 eV against a measured 8.9 (Afanas'ev and Stesmans, 2000)."], "this_stack": {"electron_barrier_ev": 2.687, "hole_barrier_ev": 5.666, "r2scan_gap_at_one_k_point_ev": 1.079}, "mean_of_all_stacks": {"electron_barrier_ev": 3.523, "hole_barrier_ev": 4.829, "percent_with_a_gap": 90.0}, "partly_crystallised": false, "strongest_bragg_peak_of_the_cations": 0.201, "mean_atom_of_the_channel_faces": {"bonds_to_insulator_anions": 1.875, "bonds_to_insulator_cations": 0.0, "bonds_along_the_face": 0.0, "share_with_under_four_bonds": 0.312}, "largest_force_left_ev_angstrom": 0.205, "quench_ps": 13.8, "structure_from_learned_potential": {"lattice_angstrom": [[12.272, 0.0, 0.0], [0.0, 12.272, 0.0], [0.0, 0.0, 35.319]], "sites_fractional": [["Ga", 0.9873, 0.015, 0.4404], ["Ga", 0.2581, 0.2613, 0.4309], ["Ga", 0.9941, 0.4983, 0.4356], ["Ga", 0.2456, 0.7921, 0.4249], ["Ga", 0.4538, 0.9782, 0.4439], ["Ga", 0.7115, 0.2534, 0.4264], ["Ga", 0.5158, 0.5834, 0.4578], ["Ga", 0.7296, 0.715, 0.4171], ["Sb", 0.1179, 0.3739, 0.3906], ["Sb", 0.3697, 0.1147, 0.3913], ["Sb", 0.1024, 0.8978, 0.386], ["Sb", 0.3783, 0.6309, 0.3954], ["Sb", 0.5986, 0.3998, 0.3916], ["Sb", 0.8666, 0.1322, 0.393], ["Sb", 0.6108, 0.8809, 0.3956], ["Sb", 0.8905, 0.6203, 0.3837], ["Ga", 0.9965, 0.2483, 0.3475], ["Ga", 0.2476, 0.0005, 0.3458], ["Ga", 0.0059, 0.7556, 0.3441], ["Ga", 0.2521, 0.5016, 0.35], ["Ga", 0.5023, 0.2491, 0.3493], ["Ga", 0.7471, 0.9986, 0.3495], ["Ga", 0.4974, 0.7481, 0.3484], ["Ga", 0.7453, 0.4916, 0.3473], ["Sb", 0.125, 0.125, 0.304], ["Sb", 0.375, 0.375, 0.304], ["Sb", 0.125, 0.625, 0.304], ["Sb", 0.375, 0.875, 0.304], ["Sb", 0.625, 0.125, 0.304], ["Sb", 0.875, 0.375, 0.304], ["Sb", 0.625, 0.625, 0.304], ["Sb", 0.875, 0.875, 0.304], ["Ga", 0.0, 0.0, 0.2606], ["Ga", 0.25, 0.25, 0.2606], ["Ga", 0.0, 0.5, 0.2606], ["Ga", 0.25, 0.75, 0.2606], ["Ga", 0.5, 0.0, 0.2606], ["Ga", 0.75, 0.25, 0.2606], ["Ga", 0.5, 0.5, 0.2606], ["Ga", 0.75, 0.75, 0.2606], ["Sb", 0.125, 0.375, 0.2172], ["Sb", 0.375, 0.125, 0.2172], ["Sb", 0.125, 0.875, 0.2172], ["Sb", 0.375, 0.625, 0.2172], ["Sb", 0.625, 0.375, 0.2172], ["Sb", 0.875, 0.125, 0.2172], ["Sb", 0.625, 0.875, 0.2172], ["Sb", 0.875, 0.625, 0.2172], ["Ga", 0.0, 0.25, 0.1737], ["Ga", 0.25, 0.0, 0.1737], ["Ga", 0.0, 0.75, 0.1737], ["Ga", 0.25, 0.5, 0.1737], ["Ga", 0.5, 0.25, 0.1737], ["Ga", 0.75, 0.0, 0.1737], ["Ga", 0.5, 0.75, 0.1737], ["Ga", 0.75, 0.5, 0.1737], ["Sb", 0.125, 0.125, 0.1303], ["Sb", 0.375, 0.375, 0.1303], ["Sb", 0.125, 0.625, 0.1303], ["Sb", 0.375, 0.875, 0.1303], ["Sb", 0.625, 0.125, 0.1303], ["Sb", 0.875, 0.375, 0.1303], ["Sb", 0.625, 0.625, 0.1303], ["Sb", 0.875, 0.875, 0.1303], ["Ga", 0.0053, 0.9948, 0.0898], ["Ga", 0.2526, 0.2492, 0.0856], ["Ga", 0.0041, 0.493, 0.0853], ["Ga", 0.2539, 0.7468, 0.0887], ["Ga", 0.5067, 0.9965, 0.0853], ["Ga", 0.7411, 0.2578, 0.0881], ["Ga", 0.5071, 0.4893, 0.0848], ["Ga", 0.7498, 0.7583, 0.0832], ["Sb", 0.1265, 0.367, 0.0402], ["Sb", 0.4014, 0.1438, 0.0422], ["Sb", 0.1498, 0.8898, 0.0484], ["Sb", 0.3684, 0.6136, 0.0458], ["Sb", 0.655, 0.3953, 0.0403], ["Sb", 0.877, 0.1239, 0.0529], ["Sb", 0.6064, 0.8649, 0.0361], ["Sb", 0.9055, 0.6412, 0.0424], ["Ga", 0.9872, 0.2372, 0.0043], ["Ga", 0.295, 0.9942, 0.0056], ["Ga", 0.0634, 0.763, 0.9993], ["Ga", 0.2725, 0.4784, 0.9958], ["Ga", 0.5563, 0.2506, 0.9972], ["Ga", 0.7213, 0.0341, 0.0147], ["Ga", 0.466, 0.6256, 0.9805], ["Ga", 0.7394, 0.6286, 0.9965], ["O", 0.1567, 0.3946, 0.7052], ["O", 0.7985, 0.486, 0.5811], ["O", 0.9101, 0.8347, 0.6015], ["O", 0.8591, 0.7649, 0.6676], ["O", 0.6928, 0.848, 0.6291], ["O", 0.9261, 0.8646, 0.7991], ["O", 0.3317, 0.5312, 0.5678], ["O", 0.8799, 0.9771, 0.8607], ["Mg", 0.8016, 0.6998, 0.7142], ["O", 0.3712, 0.5541, 0.7602], ["O", 0.5042, 0.7104, 0.4861], ["Si", 0.9901, 0.8752, 0.5665], ["O", 0.6559, 0.3608, 0.7974], ["Si", 0.8819, 0.0027, 0.9062], ["Si", 0.5566, 0.4909, 0.6152], ["Si", 0.48, 0.4057, 0.9345], ["O", 0.9633, 0.5804, 0.5451], ["O", 0.9944, 0.0906, 0.7233], ["O", 0.1195, 0.0672, 0.7793], ["O", 0.0337, 0.1506, 0.5138], ["O", 0.7862, 0.7754, 0.8428], ["O", 0.6416, 0.2423, 0.7323], ["O", 0.664, 0.436, 0.6345], ["Si", 0.8113, 0.6507, 0.8324], ["O", 0.7091, 0.5746, 0.8203], ["Si", 0.5924, 0.8286, 0.7366], ["O", 0.3849, 0.6638, 0.6937], ["O", 0.2585, 0.9161, 0.7933], ["Si", 0.5748, 0.878, 0.6475], ["Si", 0.7148, 0.4185, 0.9096], ["Si", 0.7777, 0.5457, 0.4758], ["O", 0.6777, 0.5981, 0.4484], ["Si", 0.4208, 0.0595, 0.6194], ["Si", 0.6686, 0.0195, 0.7772], ["O", 0.3108, 0.3966, 0.5098], ["O", 0.9653, 0.2845, 0.6922], ["Mg", 0.4059, 0.9039, 0.767], ["O", 0.1985, 0.0899, 0.708], ["O", 0.3372, 0.0533, 0.6547], ["Si", 0.9671, 0.2851, 0.6469], ["O", 0.4806, 0.79, 0.6371], ["Si", 0.7789, 0.2022, 0.9491], ["O", 0.3421, 0.0504, 0.9017], ["Mg", 0.2539, 0.9355, 0.5528], ["Si", 0.3788, 0.304, 0.6153], ["O", 0.279, 0.7488, 0.7515], ["O", 0.3425, 0.4311, 0.8237], ["O", 0.4452, 0.1905, 0.6138], ["Si", 0.7347, 0.4412, 0.8206], ["O", 0.5072, 0.4578, 0.4845], ["Si", 0.1084, 0.0363, 0.7347], ["Si", 0.2734, 0.4265, 0.5522], ["Si", 0.9101, 0.5732, 0.908], ["O", 0.0988, 0.7557, 0.7885], ["O", 0.9167, 0.6923, 0.9264], ["Si", 0.9664, 0.2196, 0.7312], ["Si", 0.2596, 0.1377, 0.8816], ["O", 0.1284, 0.7004, 0.6684], ["O", 0.482, 0.7561, 0.7508], ["O", 0.6186, 0.1423, 0.5414], ["O", 0.1577, 0.65, 0.5291], ["O", 0.3062, 0.6506, 0.4806], ["O", 0.9954, 0.493, 0.7448], ["O", 0.0258, 0.5141, 0.9097], ["O", 0.3276, 0.1189, 0.7857], ["O", 0.77, 0.6756, 0.5527], ["Si", 0.149, 0.1208, 0.4931], ["Si", 0.3276, 0.0612, 0.6999], ["O", 0.734, 0.406, 0.8642], ["O", 0.5032, 0.0449, 0.487], ["O", 0.3098, 0.2477, 0.8639], ["Si", 0.1025, 0.0857, 0.9411], ["O", 0.1978, 0.9975, 0.9538], ["O", 0.2114, 0.5053, 0.647], ["O", 0.5318, 0.994, 0.6315], ["O", 0.8284, 0.1592, 0.5346], ["O", 0.7035, 0.7758, 0.7459], ["O", 0.1886, 0.4742, 0.9544], ["O", 0.4169, 0.4772, 0.9674], ["O", 0.5818, 0.872, 0.6936], ["O", 0.0065, 0.0228, 0.9187], ["O", 0.1188, 0.901, 0.7339], ["Si", 0.8638, 0.7947, 0.9498], ["Si", 0.925, 0.0776, 0.5205], ["O", 0.7352, 0.9547, 0.8081], ["O", 0.1756, 0.4697, 0.7763], ["O", 0.8804, 0.2582, 0.9691], ["Si", 0.1834, 0.6299, 0.6371], ["O", 0.386, 0.9404, 0.9679], ["O", 0.0881, 0.3283, 0.6364], ["O", 0.8725, 0.3668, 0.6337], ["O", 0.2016, 0.4317, 0.8802], ["O", 0.9445, 0.9946, 0.5552], ["O", 0.4962, 0.2851, 0.9513], ["O", 0.3609, 0.8568, 0.4593], ["Si", 0.4192, 0.6802, 0.6496], ["Mg", 0.0102, 0.7764, 0.6859], ["O", 0.7155, 0.5035, 0.5133], ["O", 0.1186, 0.8735, 0.5721], ["O", 0.1618, 0.1658, 0.9104], ["O", 0.8513, 0.4379, 0.7977], ["O", 0.9589, 0.8427, 0.9759], ["Si", 0.8864, 0.681, 0.5301], ["O", 0.3053, 0.3079, 0.5754], ["Si", 0.3093, 0.9527, 0.9313], ["O", 0.8526, 0.9747, 0.6526], ["O", 0.826, 0.8948, 0.9229], ["O", 0.7492, 0.0908, 0.6016], ["O", 0.2101, 0.6351, 0.9041], ["Si", 0.5635, 0.157, 0.4994], ["Si", 0.4171, 0.363, 0.4853], ["O", 0.3933, 0.167, 0.7178], ["O", 0.1242, 0.0392, 0.4578], ["O", 0.7541, 0.753, 0.9695], ["O", 0.7928, 0.5556, 0.7343], ["O", 0.7624, 0.1589, 0.6748], ["O", 0.6848, 0.1492, 0.9791], ["Si", 0.2285, 0.0483, 0.803], ["O", 0.9506, 0.7929, 0.532], ["Si", 0.3058, 0.4495, 0.7803], ["O", 0.2356, 0.0689, 0.5225], ["O", 0.8536, 0.6528, 0.486], ["O", 0.209, 0.0672, 0.8465], ["O", 0.6032, 0.5886, 0.9914], ["O", 0.7191, 0.2965, 0.9254], ["Si", 0.3761, 0.2195, 0.7593], ["O", 0.3117, 0.3339, 0.757], ["O", 0.8418, 0.2177, 0.7452], ["O", 0.5957, 0.4633, 0.9217], ["Si", 0.1859, 0.8292, 0.7662], ["Si", 0.7433, 0.1654, 0.7199], ["Si", 0.8804, 0.522, 0.7636], ["Si", 0.7145, 0.5552, 0.5559], ["O", 0.3596, 0.952, 0.7204], ["O", 0.8102, 0.1065, 0.9189], ["O", 0.5645, 0.9373, 0.7659], ["O", 0.7249, 0.0423, 0.7365], ["Mg", 0.2901, 0.6802, 0.5654], ["O", 0.8818, 0.5908, 0.8636], ["O", 0.3831, 0.3364, 0.4423], ["Si", 0.2636, 0.7226, 0.934], ["Si", 0.7652, 0.3896, 0.6093], ["O", 0.81, 0.5007, 0.9257], ["Si", 0.1865, 0.3837, 0.6609], ["O", 0.4119, 0.4092, 0.895], ["O", 0.2752, 0.8401, 0.911], ["O", 0.1178, 0.6265, 0.5969], ["O", 0.857, 0.4573, 0.4562], ["O", 0.1394, 0.4457, 0.554], ["O", 0.5013, 0.5819, 0.6415], ["Si", 0.8242, 0.0969, 0.6394], ["Si", 0.8323, 0.895, 0.8295], ["O", 0.182, 0.7286, 0.9701], ["O", 0.4821, 0.2594, 0.7812], ["Si", 0.0971, 0.4087, 0.7458], ["O", 0.6481, 0.2006, 0.4685], ["O", 0.6405, 0.1356, 0.7963], ["Si", 0.3833, 0.7583, 0.4924], ["O", 0.2026, 0.2303, 0.4768], ["O", 0.5951, 0.5479, 0.5753], ["Si", 0.1706, 0.6476, 0.4827], ["Si", 0.9695, 0.7574, 0.7779], ["O", 0.3658, 0.0274, 0.5798], ["Si", 0.7303, 0.1692, 0.5648], ["O", 0.1025, 0.5449, 0.4676], ["O", 0.4609, 0.2464, 0.5076], ["O", 0.8958, 0.014, 0.4813], ["O", 0.9003, 0.6464, 0.7944], ["Si", 0.8252, 0.8529, 0.636], ["Si", 0.0886, 0.5674, 0.557], ["Mg", 0.3481, 0.161, 0.5448], ["O", 0.9484, 0.7468, 0.7342], ["O", 0.7231, 0.2896, 0.5834], ["O", 0.3878, 0.6932, 0.9447], ["O", 0.4686, 0.3961, 0.6106], ["O", 0.0503, 0.2877, 0.7579], ["Si", 0.3157, 0.3811, 0.866], ["O", 0.1397, 0.7574, 0.4607], ["O", 0.2976, 0.3155, 0.6513], ["Si", 0.3807, 0.6716, 0.7389], ["O", 0.3054, 0.6838, 0.6247], ["Si", 0.6105, 0.2532, 0.777], ["Si", 0.1582, 0.5153, 0.9129], ["O", 0.343, 0.8014, 0.5335], ["O", 0.076, 0.1427, 0.9798], ["O", 0.936, 0.1652, 0.6308]]}, "structure_after_r2scan": {"lattice_angstrom": [[12.272, 0.0, 0.0], [0.0, 12.272, 0.0], [0.0, 0.0, 35.319]], "sites_fractional": [["Ga", 0.9779, 0.0263, 0.4363], ["Ga", 0.2611, 0.2606, 0.4343], ["Ga", 0.9905, 0.506, 0.4358], ["Ga", 0.2421, 0.7993, 0.4258], ["Ga", 0.448, 0.9855, 0.4456], ["Ga", 0.702, 0.2558, 0.4243], ["Ga", 0.5105, 0.5979, 0.4567], ["Ga", 0.7316, 0.7242, 0.4175], ["Sb", 0.1159, 0.3721, 0.395], ["Sb", 0.3685, 0.1195, 0.3918], ["Sb", 0.0996, 0.9023, 0.3865], ["Sb", 0.3726, 0.6399, 0.3963], ["Sb", 0.5939, 0.4055, 0.3908], ["Sb", 0.8564, 0.1394, 0.3907], ["Sb", 0.6083, 0.8863, 0.3979], ["Sb", 0.8879, 0.6246, 0.3833], ["Ga", 0.9988, 0.2512, 0.3478], ["Ga", 0.2482, 0.0023, 0.3458], ["Ga", 0.0069, 0.7571, 0.344], ["Ga", 0.2494, 0.4994, 0.3516], ["Ga", 0.5032, 0.25, 0.3487], ["Ga", 0.7441, 0.9982, 0.3488], ["Ga", 0.4977, 0.7506, 0.3489], ["Ga", 0.745, 0.4917, 0.3469], ["Sb", 0.125, 0.125, 0.304], ["Sb", 0.375, 0.375, 0.304], ["Sb", 0.125, 0.625, 0.304], ["Sb", 0.375, 0.875, 0.304], ["Sb", 0.625, 0.125, 0.304], ["Sb", 0.875, 0.375, 0.304], ["Sb", 0.625, 0.625, 0.304], ["Sb", 0.875, 0.875, 0.304], ["Ga", 0.0, 0.0, 0.2606], ["Ga", 0.25, 0.25, 0.2606], ["Ga", 0.0, 0.5, 0.2606], ["Ga", 0.25, 0.75, 0.2606], ["Ga", 0.5, 0.0, 0.2606], ["Ga", 0.75, 0.25, 0.2606], ["Ga", 0.5, 0.5, 0.2606], ["Ga", 0.75, 0.75, 0.2606], ["Sb", 0.125, 0.375, 0.2172], ["Sb", 0.375, 0.125, 0.2172], ["Sb", 0.125, 0.875, 0.2172], ["Sb", 0.375, 0.625, 0.2172], ["Sb", 0.625, 0.375, 0.2172], ["Sb", 0.875, 0.125, 0.2172], ["Sb", 0.625, 0.875, 0.2172], ["Sb", 0.875, 0.625, 0.2172], ["Ga", 0.0, 0.25, 0.1737], ["Ga", 0.25, 0.0, 0.1737], ["Ga", 0.0, 0.75, 0.1737], ["Ga", 0.25, 0.5, 0.1737], ["Ga", 0.5, 0.25, 0.1737], ["Ga", 0.75, 0.0, 0.1737], ["Ga", 0.5, 0.75, 0.1737], ["Ga", 0.75, 0.5, 0.1737], ["Sb", 0.125, 0.125, 0.1303], ["Sb", 0.375, 0.375, 0.1303], ["Sb", 0.125, 0.625, 0.1303], ["Sb", 0.375, 0.875, 0.1303], ["Sb", 0.625, 0.125, 0.1303], ["Sb", 0.875, 0.375, 0.1303], ["Sb", 0.625, 0.625, 0.1303], ["Sb", 0.875, 0.875, 0.1303], ["Ga", 0.0042, 0.9958, 0.0897], ["Ga", 0.2473, 0.2527, 0.0854], ["Ga", 0.0033, 0.493, 0.0843], ["Ga", 0.2552, 0.7465, 0.0874], ["Ga", 0.505, 0.9967, 0.0873], ["Ga", 0.7407, 0.2592, 0.0875], ["Ga", 0.5064, 0.4906, 0.0845], ["Ga", 0.7498, 0.7575, 0.0844], ["Sb", 0.1184, 0.3614, 0.0369], ["Sb", 0.4017, 0.146, 0.0443], ["Sb", 0.1465, 0.8892, 0.0467], ["Sb", 0.3724, 0.6143, 0.043], ["Sb", 0.653, 0.3966, 0.0386], ["Sb", 0.8698, 0.1175, 0.0518], ["Sb", 0.5958, 0.8572, 0.0392], ["Sb", 0.9066, 0.6456, 0.0419], ["Ga", 0.9768, 0.2234, 0.0008], ["Ga", 0.2969, 0.9968, 0.0094], ["Ga", 0.0721, 0.7614, 0.9959], ["Ga", 0.2685, 0.4766, 0.9948], ["Ga", 0.5467, 0.2491, 0.9981], ["Ga", 0.7077, 0.0251, 0.0168], ["Ga", 0.4698, 0.6201, 0.9769], ["Ga", 0.737, 0.644, 0.9976], ["O", 0.1484, 0.3874, 0.7053], ["O", 0.7888, 0.5015, 0.5814], ["O", 0.8924, 0.8438, 0.6002], ["O", 0.842, 0.7747, 0.6672], ["O", 0.6771, 0.8562, 0.6277], ["O", 0.9082, 0.8576, 0.8006], ["O", 0.3141, 0.5301, 0.5713], ["O", 0.8379, 0.9784, 0.8579], ["Mg", 0.7826, 0.6995, 0.7119], ["O", 0.3548, 0.5599, 0.7596], ["O", 0.5012, 0.7206, 0.4877], ["Si", 0.9807, 0.8812, 0.5672], ["O", 0.6341, 0.3575, 0.7943], ["Si", 0.8551, 0.9902, 0.9037], ["Si", 0.5429, 0.4903, 0.611], ["Si", 0.4705, 0.394, 0.9333], ["O", 0.9523, 0.5897, 0.5421], ["O", 0.9728, 0.094, 0.7185], ["O", 0.0921, 0.0626, 0.775], ["O", 0.0364, 0.1586, 0.513], ["O", 0.764, 0.7662, 0.8416], ["O", 0.6241, 0.2379, 0.7298], ["O", 0.6508, 0.4383, 0.6315], ["Si", 0.7965, 0.642, 0.8333], ["O", 0.6962, 0.5634, 0.8213], ["Si", 0.5667, 0.833, 0.7322], ["O", 0.3757, 0.6635, 0.6916], ["O", 0.2358, 0.9165, 0.7883], ["Si", 0.5548, 0.8797, 0.6435], ["Si", 0.704, 0.393, 0.9061], ["Si", 0.7714, 0.556, 0.4747], ["O", 0.6721, 0.6065, 0.447], ["Si", 0.3995, 0.0634, 0.6149], ["Si", 0.6562, 0.0162, 0.773], ["O", 0.3046, 0.4134, 0.5087], ["O", 0.9495, 0.2943, 0.6912], ["Mg", 0.3868, 0.917, 0.7645], ["O", 0.1757, 0.0881, 0.7036], ["O", 0.3146, 0.0481, 0.65], ["Si", 0.9559, 0.2944, 0.6458], ["O", 0.4715, 0.7814, 0.6331], ["Si", 0.7578, 0.1817, 0.9493], ["O", 0.3207, 0.0465, 0.8974], ["Mg", 0.2386, 0.9281, 0.5536], ["Si", 0.3653, 0.308, 0.6109], ["O", 0.2521, 0.7448, 0.7454], ["O", 0.3345, 0.429, 0.8225], ["O", 0.4272, 0.1929, 0.6153], ["Si", 0.7194, 0.4304, 0.8182], ["O", 0.5026, 0.4751, 0.4849], ["Si", 0.0848, 0.0356, 0.73], ["Si", 0.2591, 0.4291, 0.5511], ["Si", 0.8951, 0.5555, 0.9092], ["O", 0.0809, 0.7561, 0.7857], ["O", 0.8773, 0.6608, 0.9351], ["Si", 0.949, 0.2227, 0.7288], ["Si", 0.239, 0.1344, 0.8777], ["O", 0.1093, 0.7179, 0.6661], ["O", 0.4562, 0.7654, 0.7493], ["O", 0.6176, 0.1522, 0.5384], ["O", 0.1508, 0.6577, 0.5305], ["O", 0.3023, 0.6576, 0.4831], ["O", 0.9852, 0.4921, 0.7449], ["O", 0.0181, 0.513, 0.9103], ["O", 0.2974, 0.1213, 0.7803], ["O", 0.7606, 0.6881, 0.5516], ["Si", 0.1449, 0.1184, 0.49], ["Si", 0.3048, 0.0594, 0.6951], ["O", 0.7225, 0.3834, 0.8603], ["O", 0.4692, 0.0667, 0.4911], ["O", 0.2919, 0.2432, 0.8596], ["Si", 0.0801, 0.0804, 0.9351], ["O", 0.1604, 0.9774, 0.9405], ["O", 0.1897, 0.5203, 0.6526], ["O", 0.5081, 0.9921, 0.6263], ["O", 0.8291, 0.1642, 0.5325], ["O", 0.675, 0.7729, 0.7402], ["O", 0.1883, 0.4661, 0.9521], ["O", 0.4172, 0.471, 0.9668], ["O", 0.554, 0.8787, 0.6898], ["O", 0.9738, 0.0374, 0.9125], ["O", 0.0937, 0.8994, 0.7291], ["Si", 0.8654, 0.7868, 0.9501], ["Si", 0.9284, 0.0835, 0.5197], ["O", 0.7119, 0.9362, 0.802], ["O", 0.1658, 0.4589, 0.7761], ["O", 0.8668, 0.2338, 0.9654], ["Si", 0.163, 0.6399, 0.6366], ["O", 0.3576, 0.9531, 0.9654], ["O", 0.0773, 0.3374, 0.6362], ["O", 0.8615, 0.376, 0.6326], ["O", 0.1891, 0.4288, 0.8776], ["O", 0.947, 0.0047, 0.5559], ["O", 0.4839, 0.2751, 0.9519], ["O", 0.3566, 0.8641, 0.461], ["Si", 0.4036, 0.6765, 0.6469], ["Mg", 0.9918, 0.7883, 0.687], ["O", 0.7104, 0.5146, 0.5126], ["O", 0.1068, 0.8701, 0.5764], ["O", 0.1417, 0.1654, 0.9061], ["O", 0.8348, 0.4305, 0.7947], ["O", 0.9812, 0.8301, 0.964], ["Si", 0.8766, 0.6926, 0.5284], ["O", 0.2863, 0.3118, 0.5734], ["Si", 0.2841, 0.9502, 0.9276], ["O", 0.8383, 0.9829, 0.6513], ["O", 0.8306, 0.8665, 0.9159], ["O", 0.7417, 0.1008, 0.5989], ["O", 0.2037, 0.63, 0.9029], ["Si", 0.5542, 0.1701, 0.4982], ["Si", 0.4135, 0.38, 0.4853], ["O", 0.3701, 0.1659, 0.7131], ["O", 0.1109, 0.0857, 0.4473], ["O", 0.7701, 0.7845, 0.9811], ["O", 0.7817, 0.5552, 0.7326], ["O", 0.7484, 0.1655, 0.6721], ["O", 0.6675, 0.1451, 0.983], ["Si", 0.2021, 0.0479, 0.7985], ["O", 0.942, 0.8035, 0.5316], ["Si", 0.2975, 0.4497, 0.7791], ["O", 0.2141, 0.0322, 0.5143], ["O", 0.8424, 0.6673, 0.4844], ["O", 0.1866, 0.0654, 0.8421], ["O", 0.6142, 0.6061, 0.9762], ["O", 0.7033, 0.271, 0.922], ["Si", 0.3606, 0.2163, 0.7552], ["O", 0.3173, 0.3401, 0.7538], ["O", 0.8248, 0.2204, 0.7429], ["O", 0.587, 0.4435, 0.9176], ["Si", 0.1647, 0.8284, 0.7613], ["Si", 0.7286, 0.1658, 0.717], ["Si", 0.8673, 0.519, 0.7622], ["Si", 0.7056, 0.5677, 0.5546], ["O", 0.335, 0.9518, 0.717], ["O", 0.7698, 0.0711, 0.924], ["O", 0.5453, 0.9452, 0.7606], ["O", 0.7149, 0.0407, 0.7327], ["Mg", 0.2868, 0.6792, 0.5642], ["O", 0.8695, 0.59, 0.8655], ["O", 0.3788, 0.3496, 0.4428], ["Si", 0.2668, 0.7145, 0.9317], ["Si", 0.7565, 0.3992, 0.6069], ["O", 0.8055, 0.4653, 0.9217], ["Si", 0.1766, 0.3929, 0.6604], ["O", 0.3962, 0.3962, 0.895], ["O", 0.2772, 0.8308, 0.9085], ["O", 0.0952, 0.623, 0.5977], ["O", 0.8534, 0.4679, 0.4571], ["O", 0.1251, 0.451, 0.551], ["O", 0.4777, 0.5721, 0.6385], ["Si", 0.8137, 0.1049, 0.6372], ["Si", 0.8059, 0.8867, 0.8278], ["O", 0.1953, 0.7183, 0.9705], ["O", 0.4686, 0.2303, 0.7798], ["Si", 0.0851, 0.405, 0.745], ["O", 0.6345, 0.1878, 0.4634], ["O", 0.6415, 0.1323, 0.7941], ["Si", 0.3797, 0.7659, 0.4937], ["O", 0.2377, 0.2131, 0.4845], ["O", 0.5854, 0.5578, 0.5738], ["Si", 0.1665, 0.6566, 0.4838], ["Si", 0.9507, 0.7532, 0.7778], ["O", 0.3484, 0.0354, 0.5743], ["Si", 0.729, 0.1784, 0.5614], ["O", 0.0981, 0.5554, 0.4681], ["O", 0.4633, 0.2673, 0.5071], ["O", 0.9045, 0.0152, 0.4815], ["O", 0.8857, 0.6395, 0.7948], ["Si", 0.8092, 0.861, 0.6349], ["Si", 0.0758, 0.5729, 0.5557], ["Mg", 0.3406, 0.1332, 0.5248], ["O", 0.9259, 0.7455, 0.7343], ["O", 0.7248, 0.3002, 0.579], ["O", 0.3913, 0.6814, 0.9396], ["O", 0.4641, 0.3902, 0.6027], ["O", 0.0344, 0.2849, 0.7567], ["Si", 0.3028, 0.3757, 0.8642], ["O", 0.1387, 0.7689, 0.463], ["O", 0.29, 0.3342, 0.6482], ["Si", 0.3611, 0.675, 0.7363], ["O", 0.2873, 0.6885, 0.6237], ["Si", 0.5963, 0.2451, 0.7749], ["Si", 0.1512, 0.511, 0.9117], ["O", 0.3398, 0.8047, 0.5354], ["O", 0.0688, 0.1321, 0.976], ["O", 0.9262, 0.1734, 0.6303]]}, "definitions": "The barrier for holes is the channel's valence edge less the insulator's, and that for electrons is the insulator's conduction edge less the channel's. By our own rule, the glass's valence edge passes over one filled level for every 20 anions, which in oxides usually puts it 0.2 to 0.7 eV under the highest, and with nitrogen can put it further. Its conduction edge passes over up to as many empty levels that are spread over fewer than ten atoms.", "run_times": ["r²SCAN and HSE06 on the channel's crystal in our DFT code (8 atoms): 64 s on 16 vCPUs (AMD EPYC).", "melt, quench and vibrations of the glass with PET-MAD, 6 runs (116 atoms): 1,085 to 1,237 s each on 4 vCPUs (Intel Xeon).", "r²SCAN relaxation of the glass in our DFT code, 6 runs (116 atoms): 180 to 485 s each on 16 vCPUs (AMD EPYC, Intel Xeon).", "levels of the glass in our DFT code, once with HSE06 and twice with dielectric-dependent PBE0, 6 runs (116 atoms): 208 to 313 s each on 16 vCPUs (AMD EPYC).", "melt and quench of the insulator on the channel with PET-MAD, 10 runs (274 atoms): 1,250 to 1,542 s each on 16 vCPUs (AMD EPYC).", "r²SCAN relaxation of the stack in our DFT code, 10 runs (274 atoms): 437 to 1,394 s each on 16 vCPUs (Intel Xeon)."]}